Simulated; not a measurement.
{"series": "on hydroxylated α-Al₂O₃(0001), with 15.3 bridging OH per nm²: a precursor of Sn binds at O–H and loses NMe₂ as HNMe₂", "what_changes": "the rest of the precursor", "about": "These values are gathered from the members' own records, and the series may have further members that aren't given here. A pair of members is compared in the methods that have both. The methods disagree on it if two put it in opposite orders, each by more than any stated margin, and it's otherwise too close to tell if one is within that margin. Signs are counted likewise. A percentage is null where the mean size is within the margin. Agreement between methods doesn't show that they're right.", "quantities": [{"quantity": "the barrier from the lowest earlier minimum on the surface to the saddle, in eV", "methods_and_checks": ["Plane-wave PAW DFT on slabs in VASP 6.6.1, with no zero-point terms. A learned potential proposed the structures, r²SCAN+rVV10 converged them, and any other method is a single point on those. This sort of step missed our check against measurements. Against 4 measured apparent activation energies, of silanes with silica's OH and of water with Al–CH₃, with zero-point terms added, r²SCAN+rVV10 was off by 0.27 eV on average (31% of their mean size), and too low in 2. On the same structures the error was 0.26 eV (30%) in HSE06-D3(BJ), 0.28 eV (33%) in rev-vdW-DF2, 0.48 eV (56%) in RPBE. Of 5 differences over 0.3 eV between those cases, r²SCAN+rVV10 had the right sign in 3, and was off by 0.45 eV (55%) on average. One reference was measured in supercritical CO₂, and one is our slope through two measured rates. No barrier of a metal precursor, or on a nitride, was checked. As a rough test of energies, one molecule's ligand exchanges in r²SCAN+rVV10 released this share of a whole cycle's measured heat, which includes the film's condensation: 72% for Al₂O₃. These checks, and any counts of repeated searches, are from calculations in our DFT code, another code. On our DFT code's structures for 81 cases, VASP's barriers and energies differed from that code's by a mean 0.016 eV in r²SCAN+rVV10 (1.4% of their mean size), by 0.009 eV or less in HSE06-D3(BJ) and RPBE (under 1%), and by 0.031 eV in rev-vdW-DF2 (3%). In the 38 quickest of 64 cases that were repeated whole, r²SCAN+rVV10's values differed by a median 0.013 eV (1%). But three of those searches ended with another path or site, and had values up to fourfold, or 1.5 eV, apart. RPBE has no dispersion term, so can put a state that dispersion binds, as it does a large adsorbed molecule, far too high. The methods' agreement is therefore also counted without it."], "members": [{"member": "Sn(iPr)(NMe₂)₃", "note": "Its own record lists a doubt. Its saddle is very loose, or another motion's.", "r²SCAN+rVV10": 0.71, "HSE06-D3(BJ)": 0.77, "rev-vdW-DF2": 0.62, "RPBE": 0.94}, {"member": "Sn(tBu)(NMe₂)₃", "note": "Its own record lists a doubt.", "r²SCAN+rVV10": 0.9, "HSE06-D3(BJ)": 0.98, "rev-vdW-DF2": 0.82, "RPBE": 1.38}, {"member": "SnMe(NMe₂)₃", "note": "Its own record lists a doubt.", "r²SCAN+rVV10": 0.7, "HSE06-D3(BJ)": 0.78, "rev-vdW-DF2": 0.7, "RPBE": 1.13}], "agreement": {"margin": 0.03, "all methods but RPBE": {"on_each_member's_sign": {"agree": 3, "disagree": 0}, "on_each_pair's_order": {"agree": 2, "disagree": 0, "too_close_to_tell": 1}}, "all methods": {"on_each_member's_sign": {"agree": 3, "disagree": 0}, "on_each_pair's_order": {"agree": 2, "disagree": 0, "too_close_to_tell": 1}}, "HSE06-D3(BJ) against r²SCAN+rVV10": {"on_each_member's_sign": {"agree": 3, "disagree": 0}, "on_each_pair's_order": {"agree": 2, "disagree": 0, "too_close_to_tell": 1}, "mean_difference": 0.0733, "mean_absolute_difference_as_percent_of_the_mean_size": 9.5, "mean_absolute_difference_in_changes_between_members_as_percent_of_their_mean_size": 10.0}, "rev-vdW-DF2 against r²SCAN+rVV10": {"on_each_member's_sign": {"agree": 3, "disagree": 0}, "on_each_pair's_order": {"agree": 2, "disagree": 0, "too_close_to_tell": 1}, "mean_difference": -0.0567, "mean_absolute_difference_as_percent_of_the_mean_size": 7.4, "mean_absolute_difference_in_changes_between_members_as_percent_of_their_mean_size": 45.0}, "RPBE against r²SCAN+rVV10": {"on_each_member's_sign": {"agree": 3, "disagree": 0}, "on_each_pair's_order": {"agree": 2, "disagree": 0, "too_close_to_tell": 1}, "mean_difference": 0.38, "mean_absolute_difference_as_percent_of_the_mean_size": 49.4, "mean_absolute_difference_in_changes_between_members_as_percent_of_their_mean_size": 125.0}}}, {"quantity": "the largest rise on the whole way from the reactants to the products, any desorption included, in eV", "methods_and_checks": ["Plane-wave PAW DFT on slabs in VASP 6.6.1, with no zero-point terms. A learned potential proposed the structures, r²SCAN+rVV10 converged them, and any other method is a single point on those. This sort of step missed our check against measurements. Against 4 measured apparent activation energies, of silanes with silica's OH and of water with Al–CH₃, with zero-point terms added, r²SCAN+rVV10 was off by 0.27 eV on average (31% of their mean size), and too low in 2. On the same structures the error was 0.26 eV (30%) in HSE06-D3(BJ), 0.28 eV (33%) in rev-vdW-DF2, 0.48 eV (56%) in RPBE. Of 5 differences over 0.3 eV between those cases, r²SCAN+rVV10 had the right sign in 3, and was off by 0.45 eV (55%) on average. One reference was measured in supercritical CO₂, and one is our slope through two measured rates. No barrier of a metal precursor, or on a nitride, was checked. As a rough test of energies, one molecule's ligand exchanges in r²SCAN+rVV10 released this share of a whole cycle's measured heat, which includes the film's condensation: 72% for Al₂O₃. These checks, and any counts of repeated searches, are from calculations in our DFT code, another code. On our DFT code's structures for 81 cases, VASP's barriers and energies differed from that code's by a mean 0.016 eV in r²SCAN+rVV10 (1.4% of their mean size), by 0.009 eV or less in HSE06-D3(BJ) and RPBE (under 1%), and by 0.031 eV in rev-vdW-DF2 (3%). In the 38 quickest of 64 cases that were repeated whole, r²SCAN+rVV10's values differed by a median 0.013 eV (1%). But three of those searches ended with another path or site, and had values up to fourfold, or 1.5 eV, apart. RPBE has no dispersion term, so can put a state that dispersion binds, as it does a large adsorbed molecule, far too high. The methods' agreement is therefore also counted without it."], "members": [{"member": "Sn(iPr)(NMe₂)₃", "note": "Its own record lists a doubt. Its saddle is very loose, or another motion's.", "r²SCAN+rVV10": 0.71, "HSE06-D3(BJ)": 0.77, "rev-vdW-DF2": 0.62, "RPBE": 1.85}, {"member": "Sn(tBu)(NMe₂)₃", "note": "Its own record lists a doubt.", "r²SCAN+rVV10": 0.9, "HSE06-D3(BJ)": 0.98, "rev-vdW-DF2": 0.82, "RPBE": 2.19}, {"member": "SnMe(NMe₂)₃", "note": "Its own record lists a doubt.", "r²SCAN+rVV10": 0.7, "HSE06-D3(BJ)": 0.78, "rev-vdW-DF2": 0.7, "RPBE": 1.58}], "agreement": {"margin": 0.03, "all methods but RPBE": {"on_each_member's_sign": {"agree": 3, "disagree": 0}, "on_each_pair's_order": {"agree": 2, "disagree": 0, "too_close_to_tell": 1}}, "all methods": {"on_each_member's_sign": {"agree": 3, "disagree": 0}, "on_each_pair's_order": {"agree": 2, "disagree": 1}}, "HSE06-D3(BJ) against r²SCAN+rVV10": {"on_each_member's_sign": {"agree": 3, "disagree": 0}, "on_each_pair's_order": {"agree": 2, "disagree": 0, "too_close_to_tell": 1}, "mean_difference": 0.0733, "mean_absolute_difference_as_percent_of_the_mean_size": 9.5, "mean_absolute_difference_in_changes_between_members_as_percent_of_their_mean_size": 10.0}, "rev-vdW-DF2 against r²SCAN+rVV10": {"on_each_member's_sign": {"agree": 3, "disagree": 0}, "on_each_pair's_order": {"agree": 2, "disagree": 0, "too_close_to_tell": 1}, "mean_difference": -0.0567, "mean_absolute_difference_as_percent_of_the_mean_size": 7.4, "mean_absolute_difference_in_changes_between_members_as_percent_of_their_mean_size": 45.0}, "RPBE against r²SCAN+rVV10": {"on_each_member's_sign": {"agree": 3, "disagree": 0}, "on_each_pair's_order": {"agree": 2, "disagree": 0, "too_close_to_tell": 1}, "mean_difference": 1.1, "mean_absolute_difference_as_percent_of_the_mean_size": 143.3, "mean_absolute_difference_in_changes_between_members_as_percent_of_their_mean_size": 205.0}}}, {"quantity": "the saddle's energy from the gas, in eV", "methods_and_checks": ["Plane-wave PAW DFT on slabs in VASP 6.6.1, with no zero-point terms. A learned potential proposed the structures, r²SCAN+rVV10 converged them, and any other method is a single point on those. This sort of step missed our check against measurements. Against 4 measured apparent activation energies, of silanes with silica's OH and of water with Al–CH₃, with zero-point terms added, r²SCAN+rVV10 was off by 0.27 eV on average (31% of their mean size), and too low in 2. On the same structures the error was 0.26 eV (30%) in HSE06-D3(BJ), 0.28 eV (33%) in rev-vdW-DF2, 0.48 eV (56%) in RPBE. Of 5 differences over 0.3 eV between those cases, r²SCAN+rVV10 had the right sign in 3, and was off by 0.45 eV (55%) on average. One reference was measured in supercritical CO₂, and one is our slope through two measured rates. No barrier of a metal precursor, or on a nitride, was checked. As a rough test of energies, one molecule's ligand exchanges in r²SCAN+rVV10 released this share of a whole cycle's measured heat, which includes the film's condensation: 72% for Al₂O₃. These checks, and any counts of repeated searches, are from calculations in our DFT code, another code. On our DFT code's structures for 81 cases, VASP's barriers and energies differed from that code's by a mean 0.016 eV in r²SCAN+rVV10 (1.4% of their mean size), by 0.009 eV or less in HSE06-D3(BJ) and RPBE (under 1%), and by 0.031 eV in rev-vdW-DF2 (3%). In the 38 quickest of 64 cases that were repeated whole, r²SCAN+rVV10's values differed by a median 0.013 eV (1%). But three of those searches ended with another path or site, and had values up to fourfold, or 1.5 eV, apart. RPBE has no dispersion term, so can put a state that dispersion binds, as it does a large adsorbed molecule, far too high. The methods' agreement is therefore also counted without it."], "members": [{"member": "Sn(iPr)(NMe₂)₃", "note": "Its own record lists a doubt. Its saddle is very loose, or another motion's.", "r²SCAN+rVV10": -0.6, "HSE06-D3(BJ)": -0.65, "rev-vdW-DF2": -0.58, "RPBE": 1.6}, {"member": "Sn(tBu)(NMe₂)₃", "note": "Its own record lists a doubt.", "r²SCAN+rVV10": -0.27, "HSE06-D3(BJ)": -0.24, "rev-vdW-DF2": -0.2, "RPBE": 2.19}, {"member": "SnMe(NMe₂)₃", "note": "Its own record lists a doubt.", "r²SCAN+rVV10": -0.45, "HSE06-D3(BJ)": -0.46, "rev-vdW-DF2": -0.36, "RPBE": 1.58}], "agreement": {"margin": 0.03, "all methods but RPBE": {"on_each_member's_sign": {"agree": 3, "disagree": 0}, "on_each_pair's_order": {"agree": 3, "disagree": 0}}, "all methods": {"on_each_member's_sign": {"agree": 0, "disagree": 3}, "on_each_pair's_order": {"agree": 2, "disagree": 0, "too_close_to_tell": 1}}, "HSE06-D3(BJ) against r²SCAN+rVV10": {"on_each_member's_sign": {"agree": 3, "disagree": 0}, "on_each_pair's_order": {"agree": 3, "disagree": 0}, "mean_difference": -0.01, "mean_absolute_difference_as_percent_of_the_mean_size": 6.8, "mean_absolute_difference_in_changes_between_members_as_percent_of_their_mean_size": 24.2}, "rev-vdW-DF2 against r²SCAN+rVV10": {"on_each_member's_sign": {"agree": 3, "disagree": 0}, "on_each_pair's_order": {"agree": 3, "disagree": 0}, "mean_difference": 0.06, "mean_absolute_difference_as_percent_of_the_mean_size": 13.6, "mean_absolute_difference_in_changes_between_members_as_percent_of_their_mean_size": 21.2}, "RPBE against r²SCAN+rVV10": {"on_each_member's_sign": {"agree": 0, "disagree": 3}, "on_each_pair's_order": {"agree": 2, "disagree": 0, "too_close_to_tell": 1}, "mean_difference": 2.23, "mean_absolute_difference_as_percent_of_the_mean_size": 506.8, "mean_absolute_difference_in_changes_between_members_as_percent_of_their_mean_size": 130.3}}}, {"quantity": "the adsorption energy, in eV", "methods_and_checks": ["Plane-wave PAW DFT on slabs in VASP 6.6.1, with no zero-point terms. A learned potential proposed the structures, r²SCAN+rVV10 converged them, and any other method is a single point on those. This sort of step missed our check against measurements. Against 4 measured apparent activation energies, of silanes with silica's OH and of water with Al–CH₃, with zero-point terms added, r²SCAN+rVV10 was off by 0.27 eV on average (31% of their mean size), and too low in 2. On the same structures the error was 0.26 eV (30%) in HSE06-D3(BJ), 0.28 eV (33%) in rev-vdW-DF2, 0.48 eV (56%) in RPBE. Of 5 differences over 0.3 eV between those cases, r²SCAN+rVV10 had the right sign in 3, and was off by 0.45 eV (55%) on average. One reference was measured in supercritical CO₂, and one is our slope through two measured rates. No barrier of a metal precursor, or on a nitride, was checked. As a rough test of energies, one molecule's ligand exchanges in r²SCAN+rVV10 released this share of a whole cycle's measured heat, which includes the film's condensation: 72% for Al₂O₃. These checks, and any counts of repeated searches, are from calculations in our DFT code, another code. On our DFT code's structures for 81 cases, VASP's barriers and energies differed from that code's by a mean 0.016 eV in r²SCAN+rVV10 (1.4% of their mean size), by 0.009 eV or less in HSE06-D3(BJ) and RPBE (under 1%), and by 0.031 eV in rev-vdW-DF2 (3%). In the 38 quickest of 64 cases that were repeated whole, r²SCAN+rVV10's values differed by a median 0.013 eV (1%). But three of those searches ended with another path or site, and had values up to fourfold, or 1.5 eV, apart. RPBE has no dispersion term, so can put a state that dispersion binds, as it does a large adsorbed molecule, far too high. The methods' agreement is therefore also counted without it."], "members": [{"member": "Sn(iPr)(NMe₂)₃", "note": "Its own record lists a doubt.", "r²SCAN+rVV10": -1.31, "HSE06-D3(BJ)": -1.41, "rev-vdW-DF2": -1.19, "RPBE": 0.66}, {"member": "Sn(tBu)(NMe₂)₃", "note": "Its own record lists a doubt.", "r²SCAN+rVV10": -1.17, "HSE06-D3(BJ)": -1.22, "rev-vdW-DF2": -1.03, "RPBE": 0.81}, {"member": "SnMe(NMe₂)₃", "note": "Its own record lists a doubt.", "r²SCAN+rVV10": -1.15, "HSE06-D3(BJ)": -1.24, "rev-vdW-DF2": -1.06, "RPBE": 0.45}], "agreement": {"margin": 0.03, "all methods but RPBE": {"on_each_member's_sign": {"agree": 3, "disagree": 0}, "on_each_pair's_order": {"agree": 2, "disagree": 0, "too_close_to_tell": 1}}, "all methods": {"on_each_member's_sign": {"agree": 0, "disagree": 3}, "on_each_pair's_order": {"agree": 1, "disagree": 1, "too_close_to_tell": 1}}, "HSE06-D3(BJ) against r²SCAN+rVV10": {"on_each_member's_sign": {"agree": 3, "disagree": 0}, "on_each_pair's_order": {"agree": 2, "disagree": 0, "too_close_to_tell": 1}, "mean_difference": -0.08, "mean_absolute_difference_as_percent_of_the_mean_size": 6.6, "mean_absolute_difference_in_changes_between_members_as_percent_of_their_mean_size": 31.2}, "rev-vdW-DF2 against r²SCAN+rVV10": {"on_each_member's_sign": {"agree": 3, "disagree": 0}, "on_each_pair's_order": {"agree": 2, "disagree": 0, "too_close_to_tell": 1}, "mean_difference": 0.117, "mean_absolute_difference_as_percent_of_the_mean_size": 9.6, "mean_absolute_difference_in_changes_between_members_as_percent_of_their_mean_size": 31.2}, "RPBE against r²SCAN+rVV10": {"on_each_member's_sign": {"agree": 0, "disagree": 3}, "on_each_pair's_order": {"agree": 1, "disagree": 1, "too_close_to_tell": 1}, "mean_difference": 1.85, "mean_absolute_difference_as_percent_of_the_mean_size": 152.9, "mean_absolute_difference_in_changes_between_members_as_percent_of_their_mean_size": 237.5}}}, {"quantity": "the reaction energy, in eV", "methods_and_checks": ["Plane-wave PAW DFT on slabs in VASP 6.6.1, with no zero-point terms. A learned potential proposed the structures, r²SCAN+rVV10 converged them, and any other method is a single point on those. This sort of step missed our check against measurements. Against 4 measured apparent activation energies, of silanes with silica's OH and of water with Al–CH₃, with zero-point terms added, r²SCAN+rVV10 was off by 0.27 eV on average (31% of their mean size), and too low in 2. On the same structures the error was 0.26 eV (30%) in HSE06-D3(BJ), 0.28 eV (33%) in rev-vdW-DF2, 0.48 eV (56%) in RPBE. Of 5 differences over 0.3 eV between those cases, r²SCAN+rVV10 had the right sign in 3, and was off by 0.45 eV (55%) on average. One reference was measured in supercritical CO₂, and one is our slope through two measured rates. No barrier of a metal precursor, or on a nitride, was checked. As a rough test of energies, one molecule's ligand exchanges in r²SCAN+rVV10 released this share of a whole cycle's measured heat, which includes the film's condensation: 72% for Al₂O₃. These checks, and any counts of repeated searches, are from calculations in our DFT code, another code. On our DFT code's structures for 81 cases, VASP's barriers and energies differed from that code's by a mean 0.016 eV in r²SCAN+rVV10 (1.4% of their mean size), by 0.009 eV or less in HSE06-D3(BJ) and RPBE (under 1%), and by 0.031 eV in rev-vdW-DF2 (3%). In the 38 quickest of 64 cases that were repeated whole, r²SCAN+rVV10's values differed by a median 0.013 eV (1%). But three of those searches ended with another path or site, and had values up to fourfold, or 1.5 eV, apart. RPBE has no dispersion term, so can put a state that dispersion binds, as it does a large adsorbed molecule, far too high. The methods' agreement is therefore also counted without it."], "members": [{"member": "Sn(iPr)(NMe₂)₃", "note": "Its own record lists a doubt.", "r²SCAN+rVV10": -1.41, "HSE06-D3(BJ)": -1.55, "rev-vdW-DF2": -1.3, "RPBE": 0.21}, {"member": "Sn(tBu)(NMe₂)₃", "note": "Its own record lists a doubt.", "r²SCAN+rVV10": -1.38, "HSE06-D3(BJ)": -1.5, "rev-vdW-DF2": -1.25, "RPBE": 0.41}, {"member": "SnMe(NMe₂)₃", "note": "Its own record lists a doubt.", "r²SCAN+rVV10": -1.42, "HSE06-D3(BJ)": -1.54, "rev-vdW-DF2": -1.32, "RPBE": -0.08}], "agreement": {"margin": 0.03, "all methods but RPBE": {"on_each_member's_sign": {"agree": 3, "disagree": 0}, "on_each_pair's_order": {"agree": 1, "disagree": 0, "too_close_to_tell": 2}}, "all methods": {"on_each_member's_sign": {"agree": 1, "disagree": 2}, "on_each_pair's_order": {"agree": 1, "disagree": 0, "too_close_to_tell": 2}}, "HSE06-D3(BJ) against r²SCAN+rVV10": {"on_each_member's_sign": {"agree": 3, "disagree": 0}, "on_each_pair's_order": {"agree": 1, "disagree": 0, "too_close_to_tell": 2}, "mean_difference": -0.127, "mean_absolute_difference_as_percent_of_the_mean_size": 9.0, "mean_absolute_difference_in_changes_between_members_as_percent_of_their_mean_size": null}, "rev-vdW-DF2 against r²SCAN+rVV10": {"on_each_member's_sign": {"agree": 3, "disagree": 0}, "on_each_pair's_order": {"agree": 1, "disagree": 0, "too_close_to_tell": 2}, "mean_difference": 0.113, "mean_absolute_difference_as_percent_of_the_mean_size": 8.1, "mean_absolute_difference_in_changes_between_members_as_percent_of_their_mean_size": null}, "RPBE against r²SCAN+rVV10": {"on_each_member's_sign": {"agree": 1, "disagree": 2}, "on_each_pair's_order": {"agree": 1, "disagree": 0, "too_close_to_tell": 2}, "mean_difference": 1.58, "mean_absolute_difference_as_percent_of_the_mean_size": 112.8, "mean_absolute_difference_in_changes_between_members_as_percent_of_their_mean_size": null}}}]}